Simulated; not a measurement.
{"material": "amorphous SiO₂/largely crystalline HfO₂ with an oxide layer of 75% Eu and 25% U", "family": "dipole layers between amorphous silica and largely crystalline hafnia", "design": {"dopant": "Eu", "codopant": "U", "share": 25}, "added_cations_1e14_per_cm2": {"Eu": 5.44, "U": 1.81}, "method": "Learned potentials made this structure. NEP89 quenched the two films, and PET-MAD relaxed them, and then, with every mass set to 25 u, melted the middle of the stack at 5000 K, held it at 3200 K for 4.5 ps, cooled it to 1400 K in 9 ps and then to 100 K, and relaxed it. r²SCAN in VASP at 420 eV (PAW, Γ point, dipole correction) then relaxed it for up to 12 steps, towards 0.12 eV/Å. Atoms tagged 0 stayed where the potentials put them, and those tagged 2 moved as one body. A threshold shift is the vacuum step of a blank, which is the same stack with a layer of HfO₂, less this stack's. The learned potential is poor for open 4f shells, so it melted Y in place of Eu, and only the DFT relaxation tells the two apart. There Eu is trivalent, with its 4f electrons held in the core, so their levels are left out of the gap. Our DFT code has no PAW file of Eu, Gd or Yb with 4f in the core, so VASP calculated these cells. The undoped ones are our DFT code's.", "check_against_measurements": "This method missed its check: for six elements, differences between mean shifts were 0.32 V off, where 0.25 was allowed and predicting no change gives 0.44. That supports a large change's direction, and not its size. The other quantities are unchecked. No measured shift was compared for Eu. No measured shift was compared for U.", "limits": "There is no silicon channel, gate metal or fixed charge, and the layer was put at the interface by hand. The potentials have no explicit long-range electrostatics. PET-MAD's energies favour large dipoles more than r²SCAN's do, so it probably exaggerates differences between layers. The slab's free faces can set its gap. The melt's height is fixed by an assumed volume for each oxide, which the added thickness mostly repeats.", "note": "This is one small glass. Its step scatters from glass to glass by 0.6 to 1.2 V, depending on the layer, so only the mean of many is a prediction. A state's shares are of its weight inside VASP's PAW spheres, and another division would give other shares.", "zero_of_the_shifts": "The blank only adds HfO₂ to HfO₂, which should shift nothing, yet its vacuum step lies 0.26 ± 0.05 V from that of the stack with no layer, for an unknown cause. So the zero of these shifts is unsure by about that much, and those from the blank were mostly more negative than the measured ones.", "threshold_shift_of_all_cells_V": {"mean": -0.337, "standard_error": 0.071, "cells": 123, "mean_from_the_stack_with_no_layer": -0.099}, "r2SCAN": {"vacuum_step_hafnia_less_silica_eV": -0.677, "slab_gap_eV": 1.66, "highest_filled_state_shares": {"Si": 0.0, "O": 0.95, "Hf": 0.05, "Eu": 0.0, "U": 0.0}, "lowest_empty_state_shares": {"Si": 0.0, "O": 0.01, "Hf": 0.0, "Eu": 0.0, "U": 0.98}, "threshold_shift_V": -1.164, "largest_force_left_eV_per_angstrom": 0.498, "dopants": {"Eu": {"effective_coordination_number": 5.56, "oxygen_bond_angstrom": 2.315, "share_of_its_oxygens_on_Si": 0.33, "share_of_its_oxygens_on_Hf": 0.5}, "U": {"effective_coordination_number": 4.31, "oxygen_bond_angstrom": 2.001, "share_of_its_oxygens_on_Si": 0.2, "share_of_its_oxygens_on_Hf": 0.4}}, "Si_O_Si_bridges": 44, "oxygens_on_one_Si": 8, "O_O_bonds": 0}, "structure_from_the_learned_potentials": {"cell_angstrom": [10.5, 10.5, 30.0], "elements": "Si O O O O Si Si O O O Si O Si O O Si Si O Si Si O O O O O O O Si O O Si O O O O O O O Si O Si Si O O Si O Si O O O O Si O O O O Si O O O Si O O Si O O Si O O Si Si Si O O O O Hf O O Hf Hf O O O O O Hf O O O O O Hf O O O Hf O O O O O O Hf O O Hf Hf Hf O O O O O Hf O O Hf Hf Hf O O Hf O O Hf O O O O Hf Hf O O Hf O Hf O Hf Hf O Hf Hf O Eu O O U O Eu O O O O O O Eu O O O O Eu O U O Eu Eu", "tags": "11111010010010001101010101001101001111001001101010010010000111100101101111211121121112111212112221221111212212122111111222222121212211222212222211111111111111111111111", "positions_angstrom": [[3.636, 1.567, 11.663], [3.458, 9.721, 17.218], [2.278, 6.481, 12.623], [9.83, 10.205, 12.309], [7.004, 1.24, 10.733], [1.683, 9.349, 6.061], [9.043, 7.235, 9.641], [3.358, 4.165, 8.657], [4.925, 0.256, 5.818], [9.06, 8.842, 10.203], [9.61, 0.079, 6.245], [5.833, 0.377, 8.285], [1.872, 1.052, 14.091], [0.012, 7.313, 8.937], [5.95, 8.423, 5.489], [5.747, 9.278, 8.555], [8.26, 2.088, 10.15], [0.036, 5.032, 11.962], [7.364, 8.308, 6.333], [7.811, 3.483, 13.805], [2.105, 6.207, 7.904], [10.372, 7.509, 13.034], [8.967, 1.576, 6.067], [2.49, 2.202, 15.099], [4.511, 8.769, 7.61], [5.849, 9.22, 10.153], [7.072, 8.589, 7.916], [4.584, 9.181, 6.016], [9.556, 1.184, 10.399], [4.791, 0.459, 11.786], [1.116, 0.447, 8.366], [3.799, 4.177, 17.2], [8.209, 4.13, 6.757], [3.106, 8.949, 5.338], [3.142, 6.563, 16.339], [8.398, 2.076, 13.181], [2.402, 0.967, 12.548], [8.512, 3.778, 15.235], [8.014, 2.541, 6.989], [8.266, 6.064, 8.658], [10.003, 10.154, 10.635], [0.682, 6.831, 7.532], [0.907, 7.991, 6.454], [8.901, 10.431, 14.689], [6.216, 10.378, 11.3], [1.533, 2.036, 8.351], [8.988, 4.912, 11.54], [8.243, 2.182, 8.561], [2.142, 4.884, 10.648], [2.145, 10.183, 7.373], [6.48, 2.259, 6.581], [9.461, 0.867, 13.489], [10.131, 0.107, 7.803], [10.202, 5.732, 6.876], [6.191, 3.475, 13.767], [7.892, 6.78, 6.164], [8.597, 5.654, 7.108], [3.987, 2.076, 7.391], [8.492, 9.428, 5.926], [8.663, 6.436, 11.003], [4.759, 4.08, 13.277], [3.629, 6.593, 10.059], [8.565, 3.624, 10.643], [5.31, 1.259, 7.022], [0.48, 10.253, 5.367], [3.402, 1.92, 10.081], [3.064, 2.584, 8.589], [0.963, 10.206, 9.862], [4.006, 2.893, 12.505], [2.675, 5.5, 9.224], [3.237, 5.838, 11.486], [0.695, 6.156, 12.968], [8.952, 8.207, 19.0], [8.665, 2.814, 18.71], [1.926, 9.296, 22.848], [0.23, 2.326, 17.204], [7.256, 9.432, 19.292], [0.269, 4.853, 16.882], [8.924, 9.296, 22.847], [3.666, 9.413, 19.327], [1.829, 6.652, 20.478], [3.676, 8.97, 24.661], [3.668, 7.888, 20.636], [5.222, 5.546, 18.972], [0.177, 0.177, 21.015], [1.921, 1.323, 22.647], [0.147, 3.774, 18.705], [0.132, 5.454, 21.037], [3.66, 5.398, 21.002], [5.425, 4.044, 22.847], [0.325, 1.59, 13.915], [8.926, 4.048, 22.85], [5.408, 6.828, 20.514], [3.675, 2.683, 20.85], [3.674, 1.277, 24.601], [0.174, 6.529, 24.612], [3.676, 10.409, 23.13], [8.996, 5.324, 18.913], [7.175, 6.528, 24.606], [1.926, 4.048, 22.846], [0.353, 9.997, 17.278], [7.209, 0.188, 20.96], [5.379, 0.158, 19.095], [5.448, 1.588, 20.536], [0.178, 3.718, 24.66], [7.114, 7.913, 20.681], [5.425, 7.823, 24.237], [0.174, 10.411, 23.132], [7.154, 4.16, 19.19], [7.174, 3.718, 24.662], [0.172, 2.688, 20.465], [0.174, 8.971, 24.66], [8.923, 1.324, 22.65], [3.682, 0.158, 21.016], [3.648, 4.093, 19.357], [0.665, 5.432, 14.429], [1.966, 0.139, 19.191], [8.898, 1.628, 20.548], [8.988, 6.706, 20.469], [8.924, 7.824, 24.238], [8.926, 6.575, 22.653], [3.676, 6.528, 24.609], [5.424, 2.572, 24.236], [5.422, 1.323, 22.651], [0.174, 1.278, 24.603], [1.945, 1.57, 20.592], [7.173, 8.969, 24.661], [2.184, 2.686, 18.785], [5.423, 6.571, 22.653], [8.111, 6.76, 14.835], [8.925, 2.572, 24.236], [1.924, 7.825, 24.241], [6.782, 4.972, 17.041], [7.151, 5.396, 20.865], [0.175, 5.163, 23.138], [5.426, 9.294, 22.845], [3.676, 5.161, 23.136], [7.176, 1.277, 24.608], [0.169, 9.371, 19.353], [7.176, 5.16, 23.135], [1.924, 6.575, 22.656], [1.925, 2.573, 24.233], [7.176, 10.411, 23.134], [3.675, 3.719, 24.661], [1.704, 8.39, 16.422], [4.082, 4.673, 14.606], [1.833, 5.173, 19.092], [4.974, 5.727, 16.61], [8.127, 4.773, 12.882], [2.024, 1.081, 17.118], [0.209, 7.913, 20.77], [1.837, 8.099, 18.787], [5.697, 7.337, 15.759], [6.989, 9.611, 12.467], [5.46, 8.213, 18.628], [7.203, 2.739, 20.773], [2.142, 4.325, 15.618], [5.44, 2.99, 19.016], [7.327, 10.005, 17.247], [10.229, 7.407, 16.276], [4.614, 5.292, 12.161], [9.122, 0.807, 16.917], [8.996, 0.233, 19.093], [9.298, 5.745, 15.92], [1.956, 10.201, 14.974], [5.487, 9.258, 16.649], [8.549, 8.509, 13.451]]}, "structure_after_r2SCAN": {"cell_angstrom": [10.5, 10.5, 30.0], "elements": "Si O O O O Si Si O O O Si O Si O O Si Si O Si Si O O O O O O O Si O O Si O O O O O O O Si O Si Si O O Si O Si O O O O Si O O O O Si O O O Si O O Si O O Si O O Si Si Si O O O O Hf O O Hf Hf O O O O O Hf O O O O O Hf O O O Hf O O O O O O Hf O O Hf Hf Hf O O O O O Hf O O Hf Hf Hf O O Hf O O Hf O O O O Hf Hf O O Hf O Hf O Hf Hf O Hf Hf O Eu O O U O Eu O O O O O O Eu O O O O Eu O U O Eu Eu", "tags": "11111010010010001101010101001101001111001001101010010010000111100101101111211121121112111212112221221111212212122111111222222121212211222212222211111111111111111111111", "positions_angstrom": [[3.557, 1.466, 11.628], [3.039, 9.487, 17.076], [2.144, 6.366, 12.691], [9.752, 10.143, 12.286], [6.993, 1.16, 10.697], [1.683, 9.349, 6.061], [9.042, 7.209, 9.651], [3.358, 4.165, 8.657], [4.925, 0.256, 5.818], [9.029, 8.815, 10.164], [9.61, 0.079, 6.245], [5.833, 0.377, 8.285], [1.694, 0.911, 13.941], [0.012, 7.313, 8.937], [5.95, 8.423, 5.489], [5.747, 9.278, 8.555], [8.244, 2.035, 10.139], [-0.058, 4.92, 12.018], [7.364, 8.308, 6.333], [7.626, 3.374, 13.699], [2.105, 6.207, 7.904], [10.272, 7.481, 12.948], [8.967, 1.576, 6.067], [2.36, 1.982, 14.993], [4.511, 8.769, 7.61], [5.818, 9.196, 10.151], [7.072, 8.589, 7.916], [4.584, 9.181, 6.016], [9.548, 1.14, 10.392], [4.779, 0.44, 11.799], [1.116, 0.447, 8.366], [3.492, 3.972, 17.122], [8.209, 4.13, 6.757], [3.106, 8.949, 5.338], [2.808, 6.364, 16.285], [8.241, 2.006, 13.038], [2.317, 0.772, 12.436], [8.309, 3.602, 15.158], [8.014, 2.541, 6.989], [8.266, 6.064, 8.658], [9.983, 10.102, 10.624], [0.682, 6.831, 7.532], [0.907, 7.991, 6.454], [8.796, 10.494, 14.64], [6.2, 10.33, 11.313], [1.533, 2.036, 8.351], [8.909, 4.849, 11.522], [8.243, 2.182, 8.561], [2.026, 4.882, 10.603], [2.145, 10.183, 7.373], [6.48, 2.259, 6.581], [9.345, 0.85, 13.382], [10.131, 0.107, 7.803], [10.202, 5.732, 6.876], [6.009, 3.354, 13.697], [7.892, 6.78, 6.164], [8.597, 5.654, 7.108], [3.987, 2.076, 7.391], [8.492, 9.428, 5.926], [8.652, 6.379, 10.99], [4.56, 3.961, 13.278], [3.575, 6.574, 10.131], [8.533, 3.573, 10.606], [5.31, 1.259, 7.022], [0.48, 10.253, 5.367], [3.403, 1.869, 10.051], [3.064, 2.584, 8.589], [0.953, 10.179, 9.85], [3.778, 2.804, 12.497], [2.675, 5.5, 9.224], [3.102, 5.787, 11.524], [0.542, 6.1, 12.994], [8.583, 7.983, 18.835], [8.317, 2.601, 18.539], [1.549, 9.048, 22.66], [0.005, 2.428, 17.001], [6.886, 9.2, 19.099], [-0.187, 4.957, 16.881], [8.547, 9.048, 22.659], [3.296, 9.174, 19.146], [1.459, 6.446, 20.298], [3.299, 8.722, 24.473], [3.286, 7.638, 20.432], [4.913, 5.304, 18.838], [-0.207, -0.052, 20.848], [1.545, 1.076, 22.459], [-0.214, 3.702, 18.669], [-0.238, 5.192, 20.806], [3.295, 5.168, 20.831], [5.048, 3.796, 22.659], [0.218, 1.621, 13.709], [8.549, 3.8, 22.662], [5.041, 6.604, 20.362], [3.34, 2.432, 20.731], [3.298, 1.029, 24.413], [-0.203, 6.281, 24.423], [3.3, 10.161, 22.942], [8.584, 5.116, 18.806], [6.798, 6.28, 24.418], [1.549, 3.8, 22.657], [-0.023, 9.887, 17.159], [6.808, -0.052, 20.769], [4.987, -0.058, 18.868], [5.082, 1.324, 20.366], [-0.199, 3.47, 24.472], [6.738, 7.687, 20.493], [5.048, 7.576, 24.049], [-0.203, 10.163, 22.943], [6.784, 3.929, 19.074], [6.797, 3.47, 24.474], [-0.197, 2.442, 20.279], [-0.203, 8.724, 24.472], [8.546, 1.076, 22.462], [3.345, -0.094, 20.834], [3.316, 3.838, 19.25], [0.382, 5.455, 14.486], [1.597, -0.11, 19.077], [8.535, 1.396, 20.399], [8.601, 6.512, 20.322], [8.547, 7.576, 24.049], [8.549, 6.327, 22.465], [3.3, 6.28, 24.421], [5.048, 2.324, 24.048], [5.046, 1.075, 22.462], [-0.202, 1.03, 24.415], [1.595, 1.337, 20.438], [6.796, 8.721, 24.473], [1.867, 2.465, 18.71], [5.046, 6.323, 22.465], [7.666, 6.461, 14.667], [8.548, 2.325, 24.048], [1.547, 7.577, 24.052], [6.506, 4.816, 16.89], [6.768, 5.171, 20.727], [-0.202, 4.915, 22.95], [5.049, 9.046, 22.657], [3.299, 4.914, 22.947], [6.799, 1.029, 24.419], [-0.211, 9.166, 19.193], [6.799, 4.912, 22.947], [1.547, 6.327, 22.468], [1.548, 2.325, 24.045], [6.799, 10.163, 22.945], [3.298, 3.471, 24.472], [1.276, 8.175, 16.209], [3.85, 4.494, 14.616], [1.502, 4.954, 18.922], [4.636, 5.556, 16.532], [7.965, 4.671, 12.804], [1.694, 0.903, 16.986], [-0.171, 7.676, 20.605], [1.411, 7.865, 18.617], [5.362, 7.156, 15.659], [6.951, 9.564, 12.494], [5.088, 8.006, 18.445], [6.846, 2.502, 20.605], [1.734, 4.088, 15.65], [5.088, 2.754, 18.88], [7.017, 9.802, 17.078], [9.603, 7.473, 15.86], [4.459, 5.192, 12.19], [8.732, 0.843, 16.834], [8.613, 0.01, 18.96], [8.814, 5.646, 15.877], [1.582, 10.033, 14.784], [5.103, 9.191, 16.404], [8.476, 8.437, 13.644]]}, "run_times": ["melt and quench of 2 cells with the learned potential PET-MAD, 64 runs (167 atoms): 3,577 to 6,317 s each on 4 vCPUs (AMD EPYC, Intel Xeon).", "r²SCAN relaxation in VASP, 128 runs (167 atoms): 1,064 to 16,756 s each on 16 vCPUs (AMD EPYC, Intel Xeon).", "HSE06 single point in VASP, 4 runs (167 atoms): 1,799 to 2,546 s each on 16 vCPUs (AMD EPYC)."]}